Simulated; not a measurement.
{"series": "Permittivity and gap: perovskite SrTiO₃ with 1 M for Ti and 2 La for Sr in 4 formula units, in the lowest arrangement found, stress-free", "what_changes": "M", "about": "These values are gathered from the members' own records, and the series may have further members that aren't given here. A pair of members is compared in the methods that have both. The methods disagree on it if two put it in opposite orders, each by more than any stated margin, and it's otherwise too close to tell if one is within that margin. Signs are counted likewise. A percentage is null where the mean size is within the margin. Agreement between methods doesn't show that they're right.", "quantities": [{"quantity": "1000 over the mean static permittivity", "methods_and_checks": ["DFT in VASP at 0 K, in small ordered cells, from structures that the learned potential PET-MAD proposed. Each functional has its own relaxations. A ferroelectric cell's permittivity is that of one frozen domain. So a dopant or strain that makes it more polar can lower it here, and yet raise it at room temperature, by bringing the Curie point nearer. No such permittivity has a check against measurements. Of the checks against measurements that bear on such cells, r²SCAN+rVV10 passed 2 and missed 3, as the members' records say. It missed the check of changes with doping and alloying. A doped cell is one arrangement in one shape of cell, either of which can decide the sign of a change. Undoped SrTiO₃ is slightly ferroelectric here in r²SCAN+rVV10 and PBEsol, but not in the LDA, so a change that undoes this can raise its permittivity. The real crystal isn't polar even when cold, because of its ions' quantum motion, which is left out here."], "members": [{"member": "Mg", "note": "As the cell repeats, its added La and Mg atoms form endless sheets of sites under 4 Å apart. By formal charges, its ions' shifts give a polarisation in µC/cm² of 9.1 in r²SCAN+rVV10, 11.5 in PBEsol and 8.7 in the LDA. Its own record lists a doubt.", "r²SCAN+rVV10": 11.0, "PBEsol": 11.1, "LDA": 13.6}, {"member": "Zn", "note": "As the cell repeats, its added La and Zn atoms form endless sheets of sites under 4 Å apart. By formal charges, its ions' shifts give a polarisation in µC/cm² of 11.9 in r²SCAN+rVV10, 14 in PBEsol and 11 in the LDA. Its own record lists a doubt.", "r²SCAN+rVV10": 11.1, "PBEsol": 11.4, "LDA": 13.6}], "agreement": {"margin": 0.4, "all methods": {"on_each_member's_sign": {"agree": 2, "disagree": 0}, "on_each_pair's_order": {"agree": 0, "disagree": 0, "too_close_to_tell": 1}}, "PBEsol against r²SCAN+rVV10": {"on_each_member's_sign": {"agree": 2, "disagree": 0}, "on_each_pair's_order": {"agree": 0, "disagree": 0, "too_close_to_tell": 1}, "mean_difference": 0.2, "mean_absolute_difference_as_percent_of_the_mean_size": 1.8, "mean_absolute_difference_in_changes_between_members_as_percent_of_their_mean_size": null}, "LDA against r²SCAN+rVV10": {"on_each_member's_sign": {"agree": 2, "disagree": 0}, "on_each_pair's_order": {"agree": 0, "disagree": 0, "too_close_to_tell": 1}, "mean_difference": 2.55, "mean_absolute_difference_as_percent_of_the_mean_size": 23.1, "mean_absolute_difference_in_changes_between_members_as_percent_of_their_mean_size": null}}}, {"quantity": "the permittivity between fields of ±1 MV/cm along the most polarisable axis", "methods_and_checks": ["DFT in VASP at 0 K, in small ordered cells, from structures that the learned potential PET-MAD proposed. Each functional has its own relaxations. Of the checks against measurements that bear on such cells, r²SCAN+rVV10 passed none and missed 1, as the members' records say. A doped cell is one arrangement in one shape of cell, either of which can decide the sign of a change."], "members": [{"member": "Mg", "note": "As the cell repeats, its added La and Mg atoms form endless sheets of sites under 4 Å apart. Its own record lists a doubt.", "r²SCAN+rVV10": 116.0, "PBEsol": 107.0, "LDA": 86.6}, {"member": "Zn", "note": "As the cell repeats, its added La and Zn atoms form endless sheets of sites under 4 Å apart. Its own record lists a doubt.", "r²SCAN+rVV10": 109.0, "PBEsol": 110.0, "LDA": 89.7}], "agreement": {"margin": 2.7, "all methods": {"on_each_member's_sign": {"agree": 2, "disagree": 0}, "on_each_pair's_order": {"agree": 0, "disagree": 1}}, "PBEsol against r²SCAN+rVV10": {"on_each_member's_sign": {"agree": 2, "disagree": 0}, "on_each_pair's_order": {"agree": 0, "disagree": 1}, "mean_difference": -4.0, "mean_absolute_difference_as_percent_of_the_mean_size": 4.4, "mean_absolute_difference_in_changes_between_members_as_percent_of_their_mean_size": 142.9}, "LDA against r²SCAN+rVV10": {"on_each_member's_sign": {"agree": 2, "disagree": 0}, "on_each_pair's_order": {"agree": 0, "disagree": 1}, "mean_difference": -24.4, "mean_absolute_difference_as_percent_of_the_mean_size": 21.6, "mean_absolute_difference_in_changes_between_members_as_percent_of_their_mean_size": 144.3}}}, {"quantity": "the gap, in eV", "methods_and_checks": ["DFT in VASP at 0 K, in small ordered cells, from structures that the learned potential PET-MAD proposed. Each functional has its own relaxations, but for the hybrids and any G₀W₀, which are on the r²SCAN+rVV10 structures. Of the checks against measurements that bear on such cells, HSE06 passed 1 and missed none, as the members' records say. A doped cell is one arrangement in one shape of cell, either of which can decide the sign of a change."], "members": [{"member": "Mg", "note": "As the cell repeats, its added La and Mg atoms form endless sheets of sites under 4 Å apart. Its own record lists a doubt.", "r²SCAN+rVV10": 2.5, "PBEsol": 2.2, "LDA": 2.08, "HSE06": 3.65, "dielectric-dependent hybrid": 3.75}, {"member": "Zn", "note": "As the cell repeats, its added La and Zn atoms form endless sheets of sites under 4 Å apart. Its own record lists a doubt.", "r²SCAN+rVV10": 2.06, "PBEsol": 1.79, "LDA": 1.56, "HSE06": 3.33, "dielectric-dependent hybrid": 3.34}], "agreement": {"margin": 0.02, "all methods": {"on_each_member's_sign": {"agree": 2, "disagree": 0}, "on_each_pair's_order": {"agree": 1, "disagree": 0}}, "PBEsol against r²SCAN+rVV10": {"on_each_member's_sign": {"agree": 2, "disagree": 0}, "on_each_pair's_order": {"agree": 1, "disagree": 0}, "mean_difference": -0.285, "mean_absolute_difference_as_percent_of_the_mean_size": 12.5, "mean_absolute_difference_in_changes_between_members_as_percent_of_their_mean_size": 6.8}, "LDA against r²SCAN+rVV10": {"on_each_member's_sign": {"agree": 2, "disagree": 0}, "on_each_pair's_order": {"agree": 1, "disagree": 0}, "mean_difference": -0.46, "mean_absolute_difference_as_percent_of_the_mean_size": 20.2, "mean_absolute_difference_in_changes_between_members_as_percent_of_their_mean_size": 18.2}, "HSE06 against r²SCAN+rVV10": {"on_each_member's_sign": {"agree": 2, "disagree": 0}, "on_each_pair's_order": {"agree": 1, "disagree": 0}, "mean_difference": 1.21, "mean_absolute_difference_as_percent_of_the_mean_size": 53.1, "mean_absolute_difference_in_changes_between_members_as_percent_of_their_mean_size": 27.3}, "dielectric-dependent hybrid against r²SCAN+rVV10": {"on_each_member's_sign": {"agree": 2, "disagree": 0}, "on_each_pair's_order": {"agree": 1, "disagree": 0}, "mean_difference": 1.26, "mean_absolute_difference_as_percent_of_the_mean_size": 55.5, "mean_absolute_difference_in_changes_between_members_as_percent_of_their_mean_size": 6.8}}}]}